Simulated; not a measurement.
{"formula": "EuCrF6", "space_group": "Fm-3m", "property": "relaxed structure and formation energy", "method": {"name": "r²SCAN+U (U = 1 eV on Cr)", "program": "dft", "known_error": "On oxides and halides with a U in our tests, it missed measured formation enthalpies by 0.03 eV per atom and volumes by 1% on average. Its competing phases and elements may have used any of our builds. Put on one zero, their energies agreed within 0.13 meV per atom in nine of ten, but about one magnetic run in fifty ended in another state."}, "notes": ["A learned potential took the relaxation's first steps, and DFT finished it. No distortion of lower symmetry was looked for, except any that an order of spins or orbitals brings, so the crystal may be unstable against one.", "The hull is built from a list of measured and predicted phases of these elements, in the same method. Most of those were relaxed by a learned potential and then loosely by DFT, which in a few left the potential's cell as it was.", "The energies of the metals with a U, and of O₂, F₂ and Cl₂, each have a shift that is fitted to measured formation enthalpies.", "In our tests on fluorides of Cr and Co, the method favoured the metal's higher valence by about 0.2 eV per metal atom, which bears on the energy above the hull.", "The formation energy is relative to distorted bcc Eu (antiferromagnetic in r²SCAN), Cr's fitted energy and F₂'s fitted energy.", "r²SCAN puts Eu's filled 4f levels too high, which narrows the gap of a compound of divalent Eu or closes it, and its volume can be 5% too small. It also binds trivalent Eu too weakly, by about 0.6 eV for each Eu atom beyond its usual error, in our test against measurement.", "Beside the open 4f shell of trivalent Ce, Eu or Yb, the gap in r²SCAN+U usually opens at the 4f levels, and was 4 to 8 times too narrow in our tests on five oxides.", "r²SCAN+U can choose the wrong magnetic order, or give one to a crystal that really has none."], "caution": "Some of these results are doubtful; see the notes after them.", "structure": {"cell": {"a": 8.274}, "sites": [["Eu", "4a", 0, 0, 0], ["Cr", "4b", 0.5, 0.5, 0.5], ["F", "24e", 0.27, 0, 0]], "relaxed_in": "r²SCAN+U (U = 1 eV on Cr)", "before_relaxation": {"source": "a calculated one, made by putting other elements into a structure from the Materials Project or the Crystallography Open Database and relaxing it with the learned potential PET-OMat", "space_group": "Fm-3m", "cell": {"a": 8.409}, "sites": [["Eu", "4a", 0, 0, 0], ["Cr", "4b", 0.5, 0.5, 0.5], ["F", "24e", 0.2696, 0, 0]]}}, "values": {"formation_energy_eV_per_atom": -3.468, "energy_above_hull_meV_per_atom": 59, "band_gap_eV": 0.31, "gap_is_direct": false, "least_direct_gap_eV": 0.33, "density_g_per_cm3": 3.73, "volume_Å3_per_atom": 17.7, "magnetic_order": "ferromagnetic", "kind_of_order_is_decided_in_this_method": false, "net_moment_μB_per_formula_unit": 9.0, "dimensions_of_bonding": 3, "is_polar": false, "nearest_neighbours_Å": {"Cr–F": 1.9, "Eu–F": 2.23}, "neighbours": {"Eu": "6 F at 2.23 Å [EuF₆ octahedron]", "Cr": "6 F at 1.90 Å [CrF₆ octahedron]", "F": "1 Cr at 1.90 Å and 1 Eu at 2.23 Å"}, "lowest_mixture_of_other_formulas": [{"formula": "CrF3", "space_group": "R-3c", "share_of_atoms": 0.5, "formation_energy_eV_per_atom": -3.044, "structure_is_from": "the Materials Project"}, {"formula": "EuF3", "space_group": "P6_3cm", "share_of_atoms": 0.5, "formation_energy_eV_per_atom": -4.011, "structure_is_by_analogy": true}], "energy_above_that_mixture_meV_per_atom": 59}, "notes_on_the_results": {"notes": ["Through its 6 F, Eu shares corners with 6 Cr. Through its 6 F, Cr shares corners with 6 Eu.", "Another structure of this formula, one built by analogy in space group R-3, lies 10 meV per atom below the crystal. That structure has a formation energy of −3.478 eV per atom and 14.7 Å³ per atom, and is listed with 8 atoms in its primitive cell. On its own mesh of k-points, that structure's gap is 0.4 eV in r²SCAN+U (a full calculation may find another magnetic order, and a gap that differs by about 1 eV).", "The EuF₃ in the mixture lies 3 meV per atom below a measured form, which is in space group Pnma (COD 1532444).", "Its Eu has a moment of about 6 μB, which marks it as trivalent, or nearly so. The real trivalent ion has no moment in its ground state, since its orbital moment, which is left out here, cancels its spin. r²SCAN+U also puts its one empty majority-spin 4f level at or just above the Fermi level, which closes any real gap or makes it far too narrow.", "The magnetic order is undecided, since the lowest states are too close to rank with confidence.", "A distortion to a lower symmetry strains the crystal by up to 0.9%, which is averaged out in the structure that is given.", "Occupations of the d shells' natural orbitals, out of 1 for each spin, with U = 1 eV on Cr: Cr, majority 0.96 × 2, 0.95, 0.24 × 2 and minority 0.20 × 2, 0.08 × 3.", "The electrons with a U may settle in several states, and this is the lowest that a search found in this cell.", "The band gap is indirect, from X to L. Both edges of the gap belong to the majority spin. The least direct gap within one spin lies at a point near k = (0.92, 0.47, 0.1). Here k is in the reciprocal axes of the conventional cell."]}, "run_times": {"relaxation_and_ground_state": ["r²SCAN+U single point, 21 runs (spin-polarised): from 10 s (8 atoms, 4×4×4 k-mesh) to 2.6 min (16 atoms, 150 k-points) on 4 vCPUs (Intel Xeon), summing to 13 min.", "r²SCAN+U search for the lowest filling of the orbitals, 2 runs (8 atoms, 16 k-points, spin-polarised, light settings): 13 s to 4.5 min each on 4 vCPUs (Intel Xeon).", "r²SCAN+U relaxation, 2 runs (spin-polarised, 5 steps): 29 s (8 atoms, 7×7×7 k-mesh) and 1.9 min (16 atoms, 150 k-points) on 16 vCPUs (Intel Xeon).", "r²SCAN+U single point, 4 runs (8 atoms, spin-polarised, light settings): from 6 s (50 k-points) to 15 s (5×5×5 k-mesh) on 4 vCPUs (Intel Xeon), summing to 44 s.", "r²SCAN+U single point, 6 runs (spin-polarised): from 9 s (16 atoms, 64 k-points, light settings) to 40 s (32 atoms, 108 k-points) on 16 vCPUs, summing to 2.0 min.", "r²SCAN+U relaxation (8 atoms, 5×5×5 k-mesh, spin-polarised, 7 steps): 30 s on 4 vCPUs (Intel Xeon).", "r²SCAN+U single point with band energies (8 atoms, 7×7×7 k-mesh, bands at 103 k-points, spin-polarised): 12 s on 16 vCPUs (AMD EPYC).", "r²SCAN+U single point with band energies (8 atoms, 7×7×7 k-mesh, bands at 48 k-points, spin-polarised): 40 s on 4 vCPUs (Intel Xeon).", "Together these used 2.5 vCPU-hours."]}}